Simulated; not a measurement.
{"fragment": "CH3CH(CH3)OH", "formula": "C3H8O", "covered_by": "(Cp)*, 4 in the cell, or 2.3 a nm²", "abbreviations": {"Cp": "cyclopentadienyl, C5H5"}, "face": "Mo(110)", "about": "Part of a network of reactions for the thermal atomic layer deposition of Mo on itself. The slab was cut from the crystal at rev-vdW-DF2's lattice (a = 3.149 Å), and is 6.7 Å thick, with its lowest 50% of atoms held. In rev-vdW-DF2's tests of this slab with Cl, CO and an adatom, a finer k-mesh than the energies' moved an energy of adsorption by up to 0.03 eV (1.5%), a wider cell (where the site was the same) by 0.02 eV (0.8%), and more held layers by 0.02 eV (0.9%), where the percentages are of those energies' mean size. ", "method": "Plane-wave PAW DFT in our DFT code. rev-vdW-DF2 made the structures and vibrations, from starts that learned potentials proposed, and r²SCAN+rVV10, optB88-vdW and RPBE are single points on those structures. optB88-vdW is close kin to rev-vdW-DF2, so their agreement shows little. RPBE has no dispersion, so it binds large fragments too weakly, to the slab and to each other. A star marks what is adsorbed. Energies are electronic, with no zero-point energy unless they say so. PET-MAD ran with D3 dispersion. The slab is Mo100, with its lowest 50 atoms held, in a cell of 1.75 nm² by 25 Å, with a dipole correction. Its k-mesh is 2×2 shifted for structures and 3×3 for energies, which are extrapolated from a Gaussian smearing of 0.2 eV. Each energy had a search for lower electronic states. rev-vdW-DF2's also tested for a magnet, and the other methods have spin only where it found one. In a bond or a structure the slab's atoms are marked (s) and the layer's (l), and z is from the slab's highest atom under the layer alone. Atoms count as bonded within 1.22 times the sum of their covalent radii plus 0.1 Å, and hollows of different stacking aren't told apart. Wavenumbers are with the slab held still, so by the reduced mass the stretch of a bond to one of its atoms is too low, by up to about half where that atom is much the lighter. The layer is held still too, so the stretch of a heavy atom's bond to one of its light atoms can be several times too low. The layer's copies are spectators, and whatever the equation names is added to them. Every structure has that same count, which stay whole on the slab but are arranged anew, and its energy is taken against the layer alone, as its own search arranged it, which needn't be the lowest way. What is added can squeeze the spectators into the rest of a small cell, which can cost more than on a wide face at this coverage. Only a metal atom that is added, bare or in a complex, may bond to spectators, and not if one of its ligands is their like. Any other bond to one counts as another species, and so as another step. Whether such a layer would form, or last at a process's temperature, isn't tested here.", "the_layer_alone_in_rev-vdW-DF2": {"copies_by_their_bonds": {"C to 1 Mo; C to 2 Mo (×4)": 4}}, "known_errors": ["Against 9 binding energies of H, O and small molecules on Ru, Rh and Ir, derived from measurements, the mean absolute error was 0.33 eV (29% of the mean size) in rev-vdW-DF2, 0.49 (43%) in r²SCAN+rVV10, 0.33 (29%) in optB88-vdW and 0.29 (25%) in RPBE. In rev-vdW-DF2, all of them were too strong. RPBE's error is mostly that of NH₃ and two alkanes, which it binds too weakly or not at all. In rev-vdW-DF2, 7 differences between them of over 0.2 eV (0.61 on average) were 25% off, and 100% had the right sign. So rev-vdW-DF2 missed our pass mark (0.2 eV and 25%, with differences under 50% off and 85% right in sign). Trends between faces are barely tested. No measured case had a halogen, a precursor or a large ligand, or was on Mo or a compound.", "That check is of clean faces. Among spectators only two values were checked, water's binding among O on Ru and CO's barrier to burning among O on Rh (with 0.44 of a layer, against the measured 0.5), and the mean absolute error was 0.18 eV (20% of the mean size) in rev-vdW-DF2, 0.33 (37%) in r²SCAN+rVV10, 0.18 (21%) in optB88-vdW and 0.27 (30%) in RPBE. These are too few for a pass.", "A lower arrangement may exist. A fragment that is no step's reactant has seldom had such a start.", "Of 161 random states and tops on covered faces, a search twice as long from another seed found one lower by over 0.1 eV for 29 (18%), by 1.12 eV at most, and only a higher one for 25. It found one for 1 of the 2 that had none.", "In 14 random cases with no spin in the narrower cells, VASP's r²SCAN+rVV10 gave the saddles' heights over their two ends within 0.008 eV of this program's on average (1.0% of their mean size), and 0.04 eV at worst."], "search": "The learned potential PET-MAD relaxed 73 starts, and then 32 changes to the lowest. Another learned potential relaxed the lowest again. DFT relaxed 4 of the proposed structures.", "reaction": "CH3CH(CH3)OH(g) → CH3CH(CH3)OH*", "its_energy_eV": {"covered": {"rev-vdW-DF2": -0.81, "r²SCAN+rVV10": -0.96, "optB88-vdW": -0.88, "RPBE": 0.53, "range": "1.49 eV, 187% of their mean size (0.15 eV without RPBE)", "signs": "differ, but only by RPBE's"}, "clean": {"rev-vdW-DF2": -1.03, "r²SCAN+rVV10": -1.19, "optB88-vdW": -1.08, "RPBE": -0.13}}, "rise_from_the_clean_face_eV": {"rev-vdW-DF2": 0.22, "r²SCAN+rVV10": 0.24, "optB88-vdW": 0.2, "RPBE": 0.66, "range": "0.46 eV, 139% of their mean size (0.04 eV without RPBE)", "signs": "agree"}, "in_rev-vdW-DF2": {"bonded": "O to 2 Mo", "bonded_on_the_clean_face": "O to 2 Mo", "bonds_to_the_slab_Å": {"O11–Mo(s)": [2.31, 2.41]}, "own_bonds_Å": {"C1–C5": 1.51, "C5–C7": 1.51, "C5–O11": 1.48}, "bader_charge_e": -0.06, "bader_charges_e": {"C1": 0.01, "C5": 0.41, "C7": 0.02, "O11": -1.13}, "work_function_eV": {"the_layer_alone": 3.47, "with_it": 3.21}, "wavenumbers_cm-1": "57 67 84 126 152 227 239 293 367 444 495 684 758 876 906 917 1016 1117 1129 1192 1298 1311 1347 1363 1424 1424 1436 1448 2876 2922 2933 2990 3000 3007 3012 3155", "to_the_nearest_spectators_Å": ["H12–C(l) 2.00", "H8–H(l) 2.39", "H3–H(l) 2.53"], "structure_Å": "C1 0.00 0.00 3.71; H2 -0.15 -0.70 4.55; H3 -0.83 -0.11 3.00; H4 -0.02 1.02 4.12; C5 1.32 -0.29 3.02; H6 1.30 -1.29 2.56; C7 2.54 -0.12 3.89; H8 3.46 -0.29 3.30; H9 2.59 0.89 4.33; H10 2.52 -0.84 4.72; O11 1.44 0.59 1.84; H12 1.40 1.56 2.06; Mo(s) 0.14 0.62 -0.07; Mo(s) 2.90 0.48 -0.09; C(l) 2.11 3.43 2.13; H(l) 5.48 -1.27 2.50; H(l) -3.29 -0.29 2.43"}, "notes": ["Some of the clean face's values are from a cell of another width."], "run_times": ["a search for a fragment's layers with the learned potential PET-MAD (190 atoms): 2,971 s on 16 vCPUs (AMD EPYC).", "anneals by molecular dynamics, and relaxations with a learned potential, and not DFT (140 atoms): 164 s on one shared H100.", "relaxations with a learned potential, and not DFT, 2 runs (140 to 152 atoms): 1 to 2 s each on one shared H100.", "rev-vdW-DF2 relaxation of a slab in our DFT code, 8 runs (140 to 152 atoms): 162 to 1,670 s each on 16 vCPUs (AMD EPYC, Intel Xeon).", "rev-vdW-DF2 single point on a slab in our DFT code, with a search for lower electronic states, 3 runs (140 to 152 atoms): 88 to 817 s each on 16 vCPUs (AMD EPYC).", "a search for a fragment's poses with the learned potential PET-MAD (112 atoms): 596 s on 16 vCPUs (AMD EPYC).", "a search for a fragment's poses among spectators with the learned potential PET-MAD (152 atoms): 1,218 s on 16 vCPUs (Intel Xeon).", "r²SCAN+rVV10 single point on a slab in our DFT code, with a search for lower electronic states, 2 runs (140 to 152 atoms): 330 to 334 s each on 16 vCPUs (AMD EPYC).", "optB88-vdW single point on a slab in our DFT code, with a search for lower electronic states, 2 runs (140 to 152 atoms): 108 to 143 s each on 16 vCPUs (AMD EPYC).", "RPBE single point on a slab in our DFT code, with a search for lower electronic states, 2 runs (140 to 152 atoms): 78 to 192 s each on 16 vCPUs (AMD EPYC, Intel Xeon).", "rev-vdW-DF2 force constants of an adsorbate by finite differences in our DFT code, 2 runs (152 atoms): 1,840 to 2,035 s each on 16 vCPUs (AMD EPYC)."]}